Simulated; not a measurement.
{"property": "formation energy and charge levels of a defect in a 2D semiconductor or insulator", "host": "monolayer MoTe₂ (2H)", "formula": "MoTe2", "defect": "an interstitial of W inside the layer", "symbol": "W_i", "series": ["Interstitials in monolayer MoTe₂, with what is put in changing", "Monolayers with W as an interstitial, with the host changing"], "method": "Plane-wave PAW DFT in our DFT code, on a free-standing monolayer that repeats only in its plane, with no symmetry and no vibrations. r²SCAN+rVV10 made 95 rough relaxations in a cell of 36 sites at one k-point, from different sites, remade bonds, random moves and net spins, and from the lowest neutral shapes among 120 relaxations in a learned potential. The search had no starts from the learned potential PET-MAD. In 3,051 other cases its starts gave a neutral form over 0.1 eV (4% of a typical gap) below the other first starts' in 1.0%, and such a form of another defect in 2.4%. That test covered only neutral states. r²SCAN+rVV10 relaxed the lowest few at each charge in the main cell of 108 sites at Γ, and HSE06, which has no dispersion here, relaxed the lowest few of those, and each charge's shape at the next. r²SCAN+rVV10 also tried HSE06's lowest. rev-vdW-DF2 relaxed only r²SCAN+rVV10's lowest, or failing that HSE06's. Each of these three functionals has its own lattice, which is held. Forces were brought under 0.025 eV/Å. The charges from −2 to +2 were tried. The screened hybrid is a single point on HSE06's structure. It is r²SCAN with a share of exact exchange that follows the sheet's calculated screening, from 5% at short range to 100% at long range. Spin–orbit coupling is only in the values that name it, which are single points with any moment along the normal. Each listed charge's lowest state in the main cell was tested by our DFT code's search for lower electronic states. A charged cell is corrected to a lone defect by our own form of the dielectric-slab correction (after Komsa and others, Phys. Rev. X 4, 031044), with r²SCAN+rVV10's static polarisabilities and the far atoms' potentials.", "lab_check_and_known_error": "This kind missed its lab check for levels, sites and ionisation energies, and passed it for the type of doping. The levels were measured by tunnelling in Mo and W dichalcogenides on substrates, while these sheets are free, and are themselves uncertain by 0.1 to 0.35 eV. With spin–orbit shifts added, HSE06's one-electron levels missed 21 measured depths by 0.30 eV on average (14% of the gap, against a mark of 10%), mostly by being shallower, and ordered 87% of clearly different pairs rightly. Its charge transition levels missed 12 by 0.29 eV (15%), the screened hybrid's by 0.27 (14%), and both ordered only 55% rightly. HSE06 had the measured type of doping in 24 of 26 cases, and the site, shape or spin in 10 of 14, some of them measured on thicker crystals, and two hosts' ionisation energies missed by 3% on average. Before doubtful measurements were set aside those were 25 of 29, 10 of 15 and, for three hosts, 6%. No formation energy was checked against a measurement. In r²SCAN+rVV10, and mostly in Mo and W dichalcogenides, a cell about twice as large moved formation energies and levels by 0.02 eV on average (under 1% of the mean energy or gap), though a shallow carrier's can move by 0.2. In that functional VASP repeated 49 formation energies to 0.02 eV on average (0.7% of their mean size), and 99 levels to under 0.01 eV (0.3% of the gap). In 59 cases from across this kind, a search with three times the starts found an HSE06 state that was over 0.1 eV lower (4% of a typical gap) at 10 of 195 charges, by up to 0.85 eV, though at none in a Mo or W dichalcogenide.", "definitions": "A defect counts as named while its guests stay near their sites and no other atom leaves its own by most of a bond. Other defects of the same atoms, such as swaps, weren't searched in full. Charge transition levels are thermodynamic, between the lowest shapes and spins found at each charge, and include the weakly screened energy of charging a sheet in vacuum. Of the band gaps, only the screened hybrid's and G₀W₀'s have that energy too, so a level just beyond another method's edge (a negative depth) can be inside a free sheet's gap. The screened hybrid's depths can be a few tenths of an eV too large, as its gap is mostly wider than G₀W₀'s and lacks spin–orbit coupling. A substrate or a dielectric would narrow the gap, and make donors and acceptors shallower. A carrier spreads over the cell if its mean weight on the outer half of the atoms is over 60% of that on all. A charge that is only such a carrier isn't counted, and a method that doesn't hold a charge has no value for its levels. A defect that is positive at mid-gap acts as a donor, and one that is negative as an acceptor, while a neutral one may still be a deep trap. There two charges are given where a level lies within 0.1 eV, and a neutral defect's spread carrier counts as given up. The screening length is 2π times the in-plane polarisability. One-electron levels are Kohn–Sham eigenvalues above that method's valence band, aligned by the far atoms with no charge correction. They're among the ten bands on either side of the last filled one, less those that spread over the cell. Without spin or spin–orbit coupling each holds two electrons. HSE06's solid reservoirs have r²SCAN+rVV10's cells, which are scaled to its own minimum unless they hold layers, chains or molecules. In a limit that is rich in one of the host's elements, the monolayer sets the other's, and no further compound is considered. A method in which the monolayer is unstable against its elements has no such limits. Heights count from the bent sheet, and nearest atoms are in Å from the defect's middle, with z along the normal. Moments are Hirshfeld's. A small v is a vacancy.", "notes": ["W_i(0) has opposed moments in HSE06, which favours them, so it may be a broken-symmetry stand-in for the true spin state. Its largest moment is 0.7 μB there, and 0.0 in r²SCAN+rVV10.", "W_i(-1) has opposed moments in HSE06, which favours them, so it may be a broken-symmetry stand-in for the true spin state. Its largest moment is 0.8 μB there, and 0.6 in r²SCAN+rVV10.", "W_i(-2) has another spin within 0.05 eV in HSE06, so its spin is undecided.", "W_i(-2) has opposed moments in HSE06, which favours them, so it may be a broken-symmetry stand-in for the true spin state. Its largest moment is 0.9 μB there, and 0.7 in r²SCAN+rVV10.", "In the screened hybrid the charge +2 is stable over less than 0.15 eV, which is within the method's error."], "host_values": {"lattice_constants_Å": {"HSE06": [3.512], "r²SCAN+rVV10": [3.54], "rev-vdW-DF2": [3.538]}, "bonds_in_HSE06_Å": {"Mo–Te": [2.7]}, "band_gap_eV": {"HSE06": 1.57, "screened hybrid": 1.9, "r²SCAN+rVV10": 1.17, "rev-vdW-DF2": 1.11, "r²SCAN+rVV10 with spin–orbit coupling": 1.04, "G₀W₀ from r²SCAN, on HSE06's structure": 1.67}, "valence_band_from_the_vacuum_eV": {"HSE06": -5.22, "screened hybrid": -5.4, "r²SCAN+rVV10": -5.08, "rev-vdW-DF2": -5.08, "r²SCAN+rVV10 with spin–orbit coupling": -4.95}, "static_screening_length_in_r²SCAN+rVV10_Å": 67.6, "carriers_trapped_by_the_perfect_sheet": {"about": "In the same cells and methods, the sheet with no defect was searched for a pair of holes or of electrons that traps itself, from joined atoms and broken bonds, and in HSE06 for a single carrier, from a few distortions. A positive depth means that they are lower trapped than in the band, and a negative one that the state is metastable. No barrier to trapping was calculated, and none of this was checked against a measurement.", "states": [{"carriers": "an electron", "structure_in_HSE06": "No bond is made or broken. The largest moment is 0.78 μB, on Mo.", "transition": "(0/-1)", "below_the_conduction_band_eV": {"HSE06": -0.06, "screened hybrid": 0.02}}, {"carriers": "two electrons", "structure_in_HSE06": "No bond is made or broken. The largest moment is 0.80 μB, on Mo.", "transition": "(0/-2)", "below_the_conduction_band_eV": {"HSE06": -0.33, "screened hybrid": -0.24}}]}, "formation_energy_eV_per_formula_unit": {"HSE06": -1.0, "r²SCAN+rVV10": -0.66, "rev-vdW-DF2": -0.53}}, "formation_energy_when_neutral_eV": {"from bcc W": {"HSE06": 2.42, "r²SCAN+rVV10": 2.66, "rev-vdW-DF2": 2.65}}, "energy_released_as_the_free_neutral_atom_joins_the_sheet_eV": {"HSE06": 5.24, "r²SCAN+rVV10": 5.69, "rev-vdW-DF2": 6.08}, "charge_with_the_Fermi_level_at_mid_gap": {"HSE06": "0", "screened hybrid": "0", "r²SCAN+rVV10": "0", "rev-vdW-DF2": "0"}, "charges_stable_within_the_gap": {"HSE06": [1, 0, -1], "screened hybrid": [2, 1, 0, -1]}, "charge_transition_levels": [{"transition": "(+2/+1)", "from_the_vacuum_eV": {"HSE06": -5.53, "screened hybrid": -5.39, "r²SCAN+rVV10": -5.44, "rev-vdW-DF2": -5.38, "r²SCAN+rVV10 with spin–orbit coupling": -5.43}, "above_the_valence_band_eV": {"HSE06": -0.31, "screened hybrid": 0.01, "r²SCAN+rVV10": -0.36, "rev-vdW-DF2": -0.3, "r²SCAN+rVV10 with spin–orbit coupling": -0.49}, "below_the_conduction_band_eV": {"HSE06": 1.88, "screened hybrid": 1.9, "r²SCAN+rVV10": 1.54, "rev-vdW-DF2": 1.41, "r²SCAN+rVV10 with spin–orbit coupling": 1.52}}, {"transition": "(+1/0)", "from_the_vacuum_eV": {"HSE06": -4.83, "screened hybrid": -4.77, "r²SCAN+rVV10": -4.83, "rev-vdW-DF2": -4.93, "r²SCAN+rVV10 with spin–orbit coupling": -4.81}, "above_the_valence_band_eV": {"HSE06": 0.39, "screened hybrid": 0.63, "r²SCAN+rVV10": 0.24, "rev-vdW-DF2": 0.15, "r²SCAN+rVV10 with spin–orbit coupling": 0.13}, "below_the_conduction_band_eV": {"HSE06": 1.18, "screened hybrid": 1.27, "r²SCAN+rVV10": 0.93, "rev-vdW-DF2": 0.96, "r²SCAN+rVV10 with spin–orbit coupling": 0.91}}, {"transition": "(0/-1)", "from_the_vacuum_eV": {"HSE06": -3.98, "screened hybrid": -3.91, "r²SCAN+rVV10": -3.96, "rev-vdW-DF2": -3.95, "r²SCAN+rVV10 with spin–orbit coupling": -3.94}, "above_the_valence_band_eV": {"HSE06": 1.24, "screened hybrid": 1.49, "r²SCAN+rVV10": 1.11, "rev-vdW-DF2": 1.13, "r²SCAN+rVV10 with spin–orbit coupling": 1.0}, "below_the_conduction_band_eV": {"HSE06": 0.33, "screened hybrid": 0.41, "r²SCAN+rVV10": 0.06, "rev-vdW-DF2": -0.03, "r²SCAN+rVV10 with spin–orbit coupling": 0.03}}, {"transition": "(-1/-2)", "from_the_vacuum_eV": {"HSE06": -3.46, "screened hybrid": -3.39, "r²SCAN+rVV10": -3.42, "rev-vdW-DF2": -3.36, "r²SCAN+rVV10 with spin–orbit coupling": -3.4}, "above_the_valence_band_eV": {"HSE06": 1.75, "screened hybrid": 2.01, "r²SCAN+rVV10": 1.65, "rev-vdW-DF2": 1.72, "r²SCAN+rVV10 with spin–orbit coupling": 1.54}, "below_the_conduction_band_eV": {"HSE06": -0.19, "screened hybrid": -0.11, "r²SCAN+rVV10": -0.48, "rev-vdW-DF2": -0.61, "r²SCAN+rVV10 with spin–orbit coupling": -0.5}, "notes_on_the_results": {"caution": ["In HSE06 and the screened hybrid the perfect sheet's own level for trapped electrons is deeper than this one or within 0.2 eV of it, so in this step the defect holds them little better, if at all."]}}], "agreement_of_the_methods": "HSE06, r²SCAN+rVV10 and rev-vdW-DF2 agree on the sign of the formation energy from the elements, and span 0.24 eV, or 9% of the largest. HSE06, screened hybrid, r²SCAN+rVV10 and rev-vdW-DF2 agree on its charge at mid-gap. From the vacuum, the 4 functionals' (+2/+1) levels span 0.15 eV, or 10% of HSE06's gap. From the vacuum, the 4 functionals' (+1/0) levels span 0.16 eV, or 10% of HSE06's gap. From the vacuum, the 4 functionals' (0/-1) levels span 0.07 eV, or 4% of HSE06's gap. From the vacuum, the 4 functionals' (-1/-2) levels span 0.10 eV, or 6% of HSE06's gap.", "states": [{"charge": 2, "method": "HSE06", "net_spin_μB": 0, "structure": "One W lies in the sheet's middle plane, in a hollow, with 3 Mo at 2.49 Å and 6 Te at 2.74 Å. Of the host's atoms, these have drawn together: Mo–Mo from 3.51 to 3.14 Å (×6).", "Bader_charges_e": ["W +0.59"], "one_electron_levels_in_the_gap_eV": {"HSE06": ["1.04: empty, 57% on Mo, 30% on Te, 13% on W", "1.27 (×2): empty, 60% on Mo, 28% on Te, 13% on W", "1.45 (×2): empty, 78% on Mo, 21% on Te"], "r²SCAN+rVV10 with spin–orbit coupling": ["0.61 (×2): empty", "0.75 (×4): empty", "0.96 (×2): empty"]}, "charge_correction_eV": 2.61, "nearest_atoms": ["W 0.00 0.00 0.00", "Mo 0.00 2.49 0.00", "Mo 2.15 -1.24 0.00", "Mo -2.15 -1.24 0.00", "Te 1.82 1.05 1.76", "Te 1.82 1.05 -1.76", "Te -1.82 1.05 1.76", "Te -1.82 1.05 -1.76", "Te 0.00 -2.10 1.76", "Te 0.00 -2.10 -1.76", "Mo 3.59 2.07 0.00", "Mo -3.60 2.07 0.00", "Mo 0.00 -4.15 0.00"], "next_states_found": [{"higher_by_eV": {"HSE06": 0.01}, "net_spin_μB": 0, "structure": "One Mo lies in the sheet's middle plane, in a hollow, with 2 Mo at 2.47 Å, 1 W at 2.50 Å and 6 Te at 2.74 Å. One W lies 0.46 Å sideways from a site of Mo, with 5 Mo at 2.50, 3.13 (×2) and 3.62 (×2) Å and 6 Te at 2.62 (×2) and 2.90 (×4) Å. Of the host's atoms, these have drawn together: Mo–Mo from 3.51 to 3.14 Å (×4)."}, {"higher_by_eV": {"HSE06": 0.09}, "net_spin_μB": 2, "structure": "One Mo lies in the sheet's middle plane, in a hollow, with 2 Mo at 2.59 Å, 6 Te at 2.68 (×2), 2.75 (×2) and 2.84 (×2) Å and 1 W at 2.91 Å. One W lies in the sheet's middle plane, in a hollow, with 3 Mo at 2.60 (×2) and 2.91 Å and 6 Te at 2.68 (×2), 2.75 (×2) and 2.85 (×2) Å. A site of Mo is empty, and around it Te–Te is 3.56, 3.59, 3.72 (×3) and 3.85 (×4) Å, against 3.51 and 3.57 Å in the perfect sheet."}]}, {"charge": 1, "method": "HSE06", "net_spin_μB": 1, "structure": "One Mo lies in the sheet's middle plane, in a hollow, with 2 Mo at 2.58 and 2.62 Å, 6 Te at 2.69 (×2), 2.73 (×2) and 2.83 (×2) Å and 1 W at 2.86 Å. One W lies in the sheet's middle plane, in a hollow, with 3 Mo at 2.60, 2.63 and 2.86 Å and 6 Te at 2.70 (×2), 2.74 (×2) and 2.85 (×2) Å. A site of Mo is empty, and around it Te–Te is 3.52, 3.56, 3.68 (×2), 3.73 and 3.85 (×4) Å, against 3.51 and 3.57 Å in the perfect sheet.", "largest_moments_μB": ["Mo 0.54", "Mo 0.49", "Mo 0.19", "Mo -0.12", "Mo -0.12"], "Bader_charges_e": ["Mo +0.55", "W +0.63"], "one_electron_levels_in_the_gap_eV": {"HSE06": ["0.07: up, filled, 58% on Mo, 29% on Te, 13% on W", "1.12: up, empty, 64% on Mo, 30% on Te, 6% on W", "1.37: up, empty, 75% on Mo, 21% on Te", "1.41: up, empty, 60% on Mo, 32% on Te, 8% on W", "1.56: up, empty, 73% on Mo, 26% on Te", "0.11: down, filled, 59% on Mo, 29% on Te, 13% on W", "1.02: down, empty, 69% on Mo, 28% on Te", "1.21: down, empty, 62% on Mo, 30% on Te, 7% on W", "1.41 (×2): down, empty, 68% on Mo, 26% on Te, 6% on W"], "r²SCAN+rVV10 with spin–orbit coupling": ["0.01: filled", "0.05: filled", "0.51: empty", "0.73: empty", "0.77: empty", "0.88 (×3): empty", "0.91: empty"]}, "charge_correction_eV": 0.66, "nearest_atoms": ["Mo -1.43 0.30 0.00", "W 1.43 0.28 0.00", "Mo -1.68 2.87 0.00", "Mo 1.69 2.87 0.00", "Mo -3.78 -0.85 0.00", "Mo 3.79 -0.85 0.00", "Te -1.83 -1.69 1.76", "Te -1.83 -1.69 -1.76", "Te 1.85 -1.70 1.78", "Te 1.85 -1.70 -1.78", "Te 0.00 1.69 1.86", "Te 0.00 1.69 -1.86", "Te -3.42 1.40 1.69", "Te -3.42 1.40 -1.69", "Te 3.44 1.40 1.69", "Te 3.44 1.40 -1.69", "Mo 1.81 -3.75 0.00", "Mo -1.80 -3.76 0.00"], "next_states_found": [{"higher_by_eV": {"HSE06": 0.27}, "net_spin_μB": 3, "structure": "One Mo lies in the sheet's middle plane, in a hollow, with 2 Mo at 2.60 Å, 6 Te at 2.67 (×2), 2.75 (×2) and 2.85 (×2) Å and 1 W at 2.91 Å. One W lies in the sheet's middle plane, in a hollow, with 3 Mo at 2.60 (×2) and 2.91 Å and 6 Te at 2.67 (×2), 2.76 (×2) and 2.87 (×2) Å. A site of Mo is empty, and around it Te–Te is 3.56, 3.60, 3.70, 3.74 (×2) and 3.85 (×4) Å, against 3.51 and 3.57 Å in the perfect sheet."}, {"higher_by_eV": {"HSE06": 0.44}, "net_spin_μB": 1, "structure": "One W lies in the sheet's middle plane, in a hollow, with 3 Mo at 2.49 Å and 6 Te at 2.73 Å. Of the host's atoms, these have drawn together: Mo–Mo from 3.51 to 3.14 Å (×2) and Mo–Mo from 3.51 to 3.15 Å (×4)."}]}, {"charge": 0, "method": "HSE06", "net_spin_μB": 0, "structure": "One Mo lies in the sheet's middle plane, in a hollow, with 2 Mo at 2.58 and 2.62 Å, 6 Te at 2.68 (×2), 2.73 (×2) and 2.83 (×2) Å and 1 W at 2.84 Å. One W lies in the sheet's middle plane, in a hollow, with 3 Mo at 2.60, 2.63 and 2.84 Å and 6 Te at 2.69 (×2), 2.74 (×2) and 2.85 (×2) Å. A site of Mo is empty, and around it Te–Te is 3.48, 3.53, 3.60 (×2), 3.72 and 3.87 (×4) Å, against 3.51 and 3.57 Å in the perfect sheet.", "largest_moments_μB": ["Mo -0.66", "Mo 0.65", "Mo 0.07", "Mo -0.06"], "Bader_charges_e": ["Mo +0.55", "W +0.64"], "one_electron_levels_in_the_gap_eV": {"HSE06": ["0.14: up, filled, 62% on Mo, 28% on Te, 10% on W", "0.27: up, filled, 64% on Mo, 31% on Te, 5% on W", "1.25: up, empty, 63% on Mo, 30% on Te, 7% on W", "1.39: up, empty, 76% on Mo, 21% on Te", "1.46: up, empty, 59% on Mo, 33% on Te, 8% on W", "0.14: down, filled, 62% on Mo, 29% on Te, 10% on W", "0.27: down, filled, 65% on Mo, 31% on Te", "1.25: down, empty, 62% on Mo, 30% on Te, 8% on W", "1.39: down, empty, 75% on Mo, 21% on Te", "1.46: down, empty, 59% on Mo, 33% on Te, 8% on W"], "r²SCAN+rVV10 with spin–orbit coupling": ["0.06 (×2): filled", "0.25 (×2): filled", "0.83 (×2): empty", "0.92 (×4): empty"]}, "nearest_atoms": ["Mo -1.42 0.31 0.00", "W 1.42 0.28 0.00", "Mo -1.69 2.87 0.00", "Mo 1.71 2.86 0.00", "Mo -3.77 -0.86 0.00", "Mo 3.78 -0.86 0.00", "Te -1.79 -1.70 1.74", "Te -1.79 -1.70 -1.74", "Te 1.81 -1.71 1.76", "Te 1.81 -1.71 -1.76", "Te 0.00 1.71 1.86", "Te 0.00 1.71 -1.86", "Te -3.42 1.39 1.69", "Te -3.42 1.39 -1.69", "Te 3.43 1.38 1.69", "Te 3.43 1.38 -1.69", "Mo 1.82 -3.78 0.00", "Mo -1.80 -3.79 0.00"], "next_states_found": [{"higher_by_eV": {"HSE06": 0.15}, "net_spin_μB": 2, "structure": "One Mo lies in the sheet's middle plane, in a hollow, with 2 Mo at 2.58 and 2.62 Å, 6 Te at 2.68 (×2), 2.73 (×2) and 2.84 (×2) Å and 1 W at 2.85 Å. One W lies in the sheet's middle plane, in a hollow, with 3 Mo at 2.60, 2.63 and 2.85 Å and 6 Te at 2.69 (×2), 2.74 (×2) and 2.86 (×2) Å. A site of Mo is empty, and around it Te–Te is 3.50, 3.55, 3.69 (×2), 3.71 and 3.88 (×4) Å, against 3.51 and 3.57 Å in the perfect sheet."}]}, {"charge": -1, "method": "HSE06", "net_spin_μB": 1, "structure": "One Mo lies in the sheet's middle plane, in a hollow, with 2 Mo at 2.59 and 2.64 Å, 6 Te at 2.69 (×2), 2.73 (×2) and 2.81 (×2) Å and 1 W at 2.84 Å. One W lies in the sheet's middle plane, in a hollow, with 3 Mo at 2.60, 2.63 and 2.84 Å and 6 Te at 2.69 (×2), 2.73 (×2) and 2.85 (×2) Å. A site of Mo is empty, and around it Te–Te is 3.44, 3.52, 3.61 (×2), 3.73, 3.85 (×2) and 3.87 (×2) Å, against 3.51 and 3.57 Å in the perfect sheet.", "largest_moments_μB": ["Mo 0.85", "Mo 0.66", "Mo -0.65", "Mo 0.12", "Mo 0.08", "Mo -0.08", "Mo -0.06"], "Bader_charges_e": ["Mo +0.54", "W +0.64"], "one_electron_levels_in_the_gap_eV": {"HSE06": ["0.16: up, filled, 61% on Mo, 28% on Te, 11% on W", "0.26: up, filled, 65% on Mo, 31% on Te", "0.55: up, filled, 73% on Mo, 25% on Te", "1.32: up, empty, 65% on Mo, 28% on Te, 8% on W", "1.50: up, empty, 58% on Mo, 33% on Te, 10% on W", "0.18: down, filled, 61% on Mo, 28% on Te, 11% on W", "0.29: down, filled, 65% on Mo, 31% on Te", "1.31: down, empty, 60% on Mo, 30% on Te, 10% on W", "1.53: down, empty, 57% on Mo, 33% on Te, 11% on W"], "r²SCAN+rVV10 with spin–orbit coupling": ["0.11 (×2): filled", "0.28 (×2): filled", "0.63: filled", "0.89 (×2): empty", "0.97: empty", "1.01: empty"]}, "charge_correction_eV": 0.61, "nearest_atoms": ["Mo -1.43 0.31 0.00", "W 1.41 0.29 0.00", "Mo -1.64 2.90 0.00", "Mo 1.71 2.87 0.00", "Mo 3.77 -0.86 0.00", "Mo -3.80 -0.84 0.00", "Te -1.82 -1.71 1.72", "Te -1.82 -1.71 -1.72", "Te 1.80 -1.71 1.76", "Te 1.80 -1.71 -1.76", "Te 0.00 1.70 1.86", "Te 0.00 1.70 -1.86", "Te -3.41 1.39 1.68", "Te -3.41 1.39 -1.68", "Te 3.43 1.38 1.69", "Te 3.43 1.38 -1.69", "Mo 1.82 -3.78 0.00", "Mo -1.82 -3.81 0.00"], "next_states_found": [{"higher_by_eV": {"HSE06": 0.38}, "net_spin_μB": 3, "structure": "One Mo lies in the sheet's middle plane, in a hollow, with 2 Mo at 2.58 and 2.67 Å, 6 Te at 2.70 (×2), 2.73 (×2) and 2.79 (×2) Å and 1 W at 2.87 Å. One W lies in the sheet's middle plane, in a hollow, with 3 Mo at 2.60, 2.63 and 2.87 Å and 6 Te at 2.69 (×2), 2.72 (×2) and 2.86 (×2) Å. A site of Mo is empty, and around it Te–Te is 3.52, 3.54, 3.71 (×2), 3.73 and 3.84 (×4) Å, against 3.51 and 3.57 Å in the perfect sheet."}]}, {"charge": -2, "method": "HSE06", "net_spin_μB": 2, "structure": "One Mo lies in the sheet's middle plane, in a hollow, with 2 Mo at 2.60 and 2.63 Å, 6 Te at 2.69 (×2), 2.72 (×2) and 2.81 (×2) Å and 1 W at 2.85 Å. One W lies in the sheet's middle plane, in a hollow, with 3 Mo at 2.61, 2.64 and 2.85 Å and 6 Te at 2.70 (×2), 2.72 (×2) and 2.83 (×2) Å. A site of Mo is empty, and around it Te–Te is 3.44, 3.48, 3.63 (×2), 3.75 and 3.84 (×4) Å, against 3.51 and 3.57 Å in the perfect sheet. Of the host's atoms, these have drawn together: Mo–Mo from 3.51 to 3.14 Å and Mo–Mo from 3.51 to 3.15 Å.", "largest_moments_μB": ["Mo 0.88", "Mo 0.87", "Mo 0.69", "Mo -0.65", "Mo 0.15", "Mo 0.14", "Mo -0.08"], "Bader_charges_e": ["Mo +0.54", "W +0.63"], "one_electron_levels_in_the_gap_eV": {"HSE06": ["0.17: up, filled, 60% on Mo, 29% on Te, 11% on W", "0.28: up, filled, 66% on Mo, 31% on Te", "0.46: up, filled, 74% on Mo, 25% on Te", "0.53: up, filled, 71% on Mo, 26% on Te", "1.55: up, empty, 60% on Mo, 33% on Te, 8% on W", "0.20: down, filled, 62% on Mo, 28% on Te, 10% on W", "0.29: down, filled, 64% on Mo, 31% on Te, 6% on W", "1.49: down, empty, 59% on Mo, 35% on Te, 5% on W"], "r²SCAN+rVV10 with spin–orbit coupling": ["0.11: filled", "0.15: filled", "0.29 (×2): filled", "0.59 (×2): filled", "0.99: empty"]}, "charge_correction_eV": 2.52, "nearest_atoms": ["Mo -1.43 0.32 0.00", "W 1.42 0.30 0.00", "Mo -1.62 2.91 0.00", "Mo 1.63 2.90 0.00", "Mo -3.79 -0.85 0.00", "Mo 3.80 -0.85 0.00", "Te -1.81 -1.71 1.72", "Te -1.81 -1.71 -1.72", "Te 1.82 -1.72 1.74", "Te 1.82 -1.72 -1.74", "Te 0.00 1.67 1.88", "Te 0.00 1.67 -1.88", "Te -3.41 1.40 1.67", "Te -3.41 1.40 -1.67", "Te 3.42 1.40 1.67", "Te 3.42 1.40 -1.67", "Mo 1.84 -3.81 0.00", "Mo -1.82 -3.82 0.00"], "next_states_found": [{"higher_by_eV": {"HSE06": 0.0}, "net_spin_μB": 0, "structure": "One Mo lies in the sheet's middle plane, in a hollow, with 2 Mo at 2.60 and 2.63 Å, 6 Te at 2.69 (×2), 2.72 (×2) and 2.81 (×2) Å and 1 W at 2.85 Å. One W lies in the sheet's middle plane, in a hollow, with 3 Mo at 2.61, 2.64 and 2.85 Å and 6 Te at 2.70 (×2), 2.72 (×2) and 2.83 (×2) Å. A site of Mo is empty, and around it Te–Te is 3.44, 3.48, 3.63 (×2), 3.76 and 3.84 (×4) Å, against 3.51 and 3.57 Å in the perfect sheet. Of the host's atoms, these have drawn together: Mo–Mo from 3.51 to 3.14 Å (×2). Its moments are opposed (a broken-symmetry state), so this isn't a true gap between multiplets."}, {"higher_by_eV": {"HSE06": 0.29}, "net_spin_μB": 2, "structure": "One Mo lies in the sheet's middle plane, in a hollow, with 2 Mo at 2.61 and 2.69 Å, 6 Te at 2.70 (×2), 2.72 (×2) and 2.76 (×2) Å and 1 W at 2.85 Å. One W lies in the sheet's middle plane, in a hollow, with 3 Mo at 2.60, 2.63 and 2.85 Å and 6 Te at 2.69 (×2), 2.72 (×2) and 2.85 (×2) Å. A site of Mo is empty, and around it Te–Te is 3.46, 3.51, 3.62 (×2), 3.74, 3.83 (×2) and 3.85 (×2) Å, against 3.51 and 3.57 Å in the perfect sheet. Its moments are opposed (a broken-symmetry state), so this isn't a true gap between multiplets."}]}], "lowest_neutral_shapes_of_the_search": [{"method": "r²SCAN+rVV10, roughly, in the small cell", "above_the_lowest_eV": 0.0, "net_spin_μB": 0, "structure": "One Mo lies in the sheet's middle plane, in a hollow, with 2 Mo at 2.60 and 2.64 Å, 6 Te at 2.69 (×2), 2.73 (×2) and 2.83 (×2) Å and 1 W at 2.83 Å. One W lies in the sheet's middle plane, in a hollow, with 3 Mo at 2.61, 2.66 and 2.83 Å and 6 Te at 2.69 (×2), 2.74 (×2) and 2.86 (×2) Å. A site of Mo is empty, and around it Te–Te is 3.47, 3.55, 3.62 (×2), 3.73 and 3.87 (×4) Å, against 3.54 and 3.59 Å in the perfect sheet."}, {"method": "r²SCAN+rVV10, roughly, in the small cell", "above_the_lowest_eV": 0.2, "net_spin_μB": 2, "structure": "One Mo lies in the sheet's middle plane, in a hollow, with 2 Mo at 2.61 and 2.65 Å, 6 Te at 2.69 (×2), 2.74 (×2) and 2.83 (×2) Å and 1 W at 2.84 Å. One W lies in the sheet's middle plane, in a hollow, with 3 Mo at 2.62, 2.67 and 2.84 Å and 6 Te at 2.69 (×2), 2.75 (×2) and 2.86 (×2) Å. A site of Mo is empty, and around it Te–Te is 3.51, 3.55, 3.73 (×3) and 3.90 (×4) Å, against 3.54 and 3.59 Å in the perfect sheet."}, {"method": "r²SCAN+rVV10, roughly, in the small cell", "above_the_lowest_eV": 0.65, "net_spin_μB": 2, "structure": "One W lies in the sheet's middle plane, in a hollow, with 3 Mo at 2.51 and 2.54 (×2) Å and 6 Te at 2.71 (×4) and 2.77 (×2) Å. Of the host's atoms, these have drawn together: Mo–Mo from 3.54 to 3.14 Å (×2), Mo–Mo from 3.54 to 3.15 Å (×2) and Mo–Mo from 3.54 to 3.17 Å (×2)."}, {"method": "r²SCAN+rVV10, roughly, in the small cell", "above_the_lowest_eV": 0.72, "net_spin_μB": 0, "structure": "One Mo lies in the sheet's middle plane, in a hollow, with 2 Mo at 2.50 and 2.52 Å, 1 W at 2.55 Å and 6 Te at 2.70 (×2), 2.72 (×2) and 2.76 (×2) Å. One W lies 0.49 Å sideways from a site of Mo, with 5 Mo at 2.55, 3.14, 3.17, 3.58 and 3.63 Å and 6 Te at 2.63 (×2), 2.86 (×2) and 2.91 (×2) Å. Of the host's atoms, these have drawn together: Mo–Mo from 3.54 to 3.13 Å, Mo–Mo from 3.54 to 3.14 Å (×2) and Mo–Mo from 3.54 to 3.18 Å."}], "run_times": ["r²SCAN+rVV10 single point in our DFT code (36 atoms): 14 s on 4 vCPUs (AMD EPYC).", "r²SCAN+rVV10 rough relaxations of the search, up to eight in turn, in our DFT code, 21 runs (37 atoms): 59 to 2,135 s each on 4 vCPUs (AMD EPYC 9755).", "relaxations with a learned potential, and not DFT (37 atoms): 3 s on one shared H100.", "r²SCAN+rVV10 single point in our DFT code, 7 runs (108 to 109 atoms): 43 to 455 s each on 16 vCPUs (AMD EPYC, AMD EPYC 9755).", "r²SCAN+rVV10 relaxation in our DFT code, 14 runs (109 atoms): 123 to 818 s each on 16 vCPUs (AMD EPYC 9755, Intel Xeon 6975P-C).", "HSE06 single point in our DFT code (108 atoms): 14 s on one H100.", "HSE06 relaxation in our DFT code, 20 runs (109 atoms): 13 to 43 s each on one H100.", "HSE06 search for a lower electronic state in our DFT code, 6 runs (109 atoms): 52 to 71 s each on one H100.", "r²SCAN+rVV10 search for a lower electronic state in our DFT code, 6 runs (109 atoms): 608 to 1,262 s each on 16 vCPUs (AMD EPYC 9755, Intel Xeon 6975P-C).", "screened hybrid single point in our DFT code (108 atoms): 31 s on one H200.", "screened hybrid single point with a search for a lower electronic state in our DFT code, 5 runs (109 atoms): 51 to 179 s each on one H100.", "rev-vdW-DF2 single point in our DFT code (108 atoms): 26 s on 16 vCPUs (AMD EPYC).", "rev-vdW-DF2 relaxation with a search for a lower electronic state in our DFT code, 5 runs (109 atoms): 127 to 613 s each on 16 vCPUs (AMD EPYC 9755).", "r²SCAN+rVV10 spin–orbit single point in our DFT code (108 atoms): 15 s on one H200.", "r²SCAN+rVV10 spin–orbit single point with a search for a lower electronic state in our DFT code, 5 runs (109 atoms): 24 to 87 s each on one H100."]}